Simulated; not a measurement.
{"formula": "TiVCo", "space_group": "Cmcm", "property": "magnetocrystalline anisotropy and orbital moments", "method": {"name": "r²SCAN with spin–orbit coupling, in the projected form, by second variation, summed by tetrahedra", "program": "dft", "known_error": "On 20 ferromagnetic metals in our tests, given their measured structures and orders, it had the measured easy direction for 16 and the anisotropy constant within a factor of two for 10, but another order can reverse its sign. r²SCAN has no unique form for spins that can tilt. On 60 random magnets with small cells, in the DFT code but with smearing, older PAW data and coarser k-meshes, the spin–orbit part in its multicollinear form, which we trust less, differed from the projected form's by a median of 21%, and had the other sign for 6. In the projected form, second variation came within 10% of self-consistent runs for 56 of the 58 of those that had both."}, "notes": ["The anisotropy field is 2K/M, the magnetic hardness is √(K/μ₀M²), and the bound on the energy product is for a coercivity as large as that field.", "The anisotropy is for 0 K, and includes the dipolar energy. We haven't tested the orbital moments against measurements.", "The remaining notes are on the crystal's structure and ground state.", "r²SCAN can give a metal moments that are too large, or that the real one lacks, and can choose the wrong order."], "structure": {"cell": {"a": 2.954, "b": 13.075, "c": 4.135}, "sites": [["Ti", "4c", 0, 0.0817, 0.25], ["V", "4c", 0, 0.757, 0.25], ["Co", "4c", 0, 0.4127, 0.25]], "relaxed_in": "r²SCAN", "starting_structure": "a calculated one from the Alexandria database"}, "values": {"anisotropy_constant_MJ_per_m3": 0.0091, "anisotropy_energy_meV_per_magnetic_atom": 0.0023, "easy_axis": "b", "hard_axis": "c", "direction_is_clear_of_the_k_point_error": true, "anisotropy_field_T": 0.094, "magnetic_hardness_parameter": 0.44, "bound_on_the_energy_product_kJ_per_m3": 11, "spin_magnetisation_T": 0.24, "orbital_moments_μB": {"spins along b": {"Ti": -0.013, "V": -0.002, "Co": 0.041}, "spins along a": {"Ti": -0.01, "V": -0.005, "Co": 0.042}}}, "ground_state": {"method": "r²SCAN", "program": "dft", "energy_above_hull_meV_per_atom": null, "magnetic_order": "ferromagnetic"}, "notes_on_the_results": {"notes": ["Spin–orbit coupling is added to the collinear state by second variation. In r²SCAN the spin moments within atomic spheres are Ti −0.18, V −0.06, Co 1.34 μB.", "The easiest direction is b. Spins along a cost 0.0023 meV per magnetic atom more, and along c, the hardest, 0.0054. The barrier between the first two is K = 0.0091 MJ/m³, to within about 0.0018 from the k-points and how they are summed.", "In meV per magnetic atom, the energy along a less that along b is made of +0.0056 from spin–orbit coupling in second variation with smearing, +0.0006 from removing the smearing and −0.0039 from the dipolar fields between the atoms (without a sample's shape). Half the change in each element's spin–orbit energy is Ti +0.0011, V −0.0031, Co +0.0073. That splits what two elements cause together equally between them, and would add up to the first part if second order were exact.", "Orbital moments are means over a site's atoms, projected on orthogonalised (Löwdin) atomic orbitals, in second variation, and positive where parallel to the atom's spin.", "The dipolar part is summed over the spin density of the run without spin–orbit coupling. It leaves out each atom's field on itself, taking an atom to be all the points that lie nearest to it. With touching spheres as the atoms, it would be −0.0034 meV per magnetic atom, in place of −0.0039.", "In its projected form, r²SCAN sees the spin density only along the direction that is being tested, so a tilt of the spins away from that direction has no exchange field.", "The finest k-mesh has 5,400 points. The directions' energies are summed on it by tetrahedra, which have no smearing but converge more slowly with the k-mesh. The density, the spin and orbital moments and the elements' shares have a Gaussian smearing of 0.1 eV. The PAW data and the cutoff, of 561 eV, are the defaults of the DFT code.", "The remaining notes are on the crystal's structure and ground state.", "The energy above the hull isn't given."]}, "run_times": {"this_property": ["r²SCAN single point (6 atoms, 675 k-points, spin-polarised): 23 s on 4 vCPUs (Intel Xeon).", "NumPy and SciPy, dipolar sum over the spin density: 3 s on 4 vCPUs (Intel Xeon).", "r²SCAN single point with force-theorem magnetic anisotropy, continued from the converged state (6 atoms, 675 k-points, 5,400-point k-mesh for the non-self-consistent bands, spin-polarised): 2.7 min on 4 vCPUs (Intel Xeon).", "Together these used 13 vCPU-minutes."]}}